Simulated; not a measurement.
{"formula": "BaAg4Sb3", "space_group": "P4/mmm", "property": "plasma frequency and Fermi velocity", "method": {"name": "r²SCAN+rVV10", "program": "The DFT code and BoltzTraP2 26.3.1", "known_error": "In our tests on 28 metals, its plasma frequencies missed the measured ones by 13% in the median and were mostly too high, most of all in the magnets Fe and FeSn, at 1.7 and 2.6 times the measured."}, "notes": ["BoltzTraP2 interpolated the bands from 256 irreducible k-points. The sums over the Fermi surface are at 300 K, without spin–orbit coupling. The plasma frequency is Drude's, unscreened. All electrons are taken to have one mean free path λ, which isn't calculated. Correlations that make electrons heavier are left out."], "structure": {"cell": {"a": 4.828, "c": 8.743}, "sites": [["Ba", "1a", 0, 0, 0], ["Ag", "4i", 0, 0.5, 0.328], ["Sb", "1b", 0, 0, 0.5], ["Sb", "2h", 0.5, 0.5, 0.1624]], "relaxed_in": "r²SCAN+rVV10", "starting_structure": "a calculated one from the Alexandria database"}, "values": {"plasma_frequency_eV": 3.59, "rms_fermi_velocity_1e5_m_per_s": 6.67, "resistivity_times_mean_free_path_1e-16_ohm_m2": 26.4}, "ground_state": {"method": "r²SCAN+rVV10", "program": "dft", "energy_above_hull_meV_per_atom": 51, "magnetic_order": "none"}, "notes_on_the_results": {"notes": ["On their own k-mesh, these sums have 0.28 states per eV and atom at the Fermi level.", "The resistivity times λ is 26.3 × 10⁻¹⁶ Ω m² in the ab plane and 26.5 along c, with a harmonic mean of 26.4."]}, "run_times": {"this_property": ["r²SCAN+rVV10 single point with band energies (8 atoms, 216 k-points, bands at 50 k-points): 16 s on 4 vCPUs (AMD EPYC).", "r²SCAN+rVV10 single point with band energies, 4 runs (8 atoms, 216 k-points): from 9 s (bands at 108 k-points) to 21 s (bands at 320 k-points) on 16 vCPUs (AMD EPYC), summing to 66 s.", "BoltzTraP2, band interpolation and Boltzmann transport, 3 runs (8 atoms, 4 bands): from 5 s (50 irreducible k-points) to 5 s (256 irreducible k-points) on 4 vCPUs (AMD EPYC), summing to 15 s.", "Together these used 20 vCPU-minutes."]}}